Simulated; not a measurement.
{"formula": "Mg6SiO8", "space_group": "Fm-3m", "property": "Bader charges", "method": {"name": "r²SCAN, with Bader's analysis of the density", "program": "our DFT code", "known_error": "In our tests on over 100 crystals, our DFT code's and VASP's mean charges of an element differed by 0.01 e in the median, and by about 0.3 e at most, in perchlorates, where our DFT code's match a calculation with all the electrons."}, "notes": ["A Bader charge is not an oxidation state: in a salt it's usually smaller, and in an alloy it also counts how the atoms share the space.", "Our own script averages the atoms' charges, and gives any maximum of the density on a bond between two like atoms of a non-metal or metalloid to those atoms.", "The remaining notes are on the crystal's structure and ground state.", "The gap in r²SCAN is typically 20 to 30% too narrow, by our tests."], "values": {"mean_charges_e": {"Mg": 1.75, "Si": 3.29, "O": -1.72}, "mean_basin_volumes_Å3": {"Mg": 4.5, "Si": 2.6, "O": 14.2}}, "structure": {"cell": {"a": 8.307}, "sites": [["Mg", "24d", 0, 0.25, 0.25], ["Si", "4a", 0, 0, 0], ["O", "8c", 0.25, 0.25, 0.25], ["O", "24e", 0.2188, 0, 0]], "relaxed_in": "r²SCAN", "starting_structure": "a calculated one from the Alexandria database"}, "ground_state": {"method": "r²SCAN", "program": "our DFT code", "energy_above_hull_meV_per_atom": 45, "magnetic_order": "none"}, "run_times": {"this_property": ["Our DFT code, r²SCAN single point with Bader charges (15 atoms, 7×7×7 k-mesh): 12 s on 4 vCPUs (AMD EPYC)."]}}